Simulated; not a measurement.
{"formula": "V2MoO8", "space_group": "Cmm2", "property": "shifts of the vibrations at Γ with pressure", "method": {"name": "harmonic modes at Γ, from force constants by displacements in r²SCAN+rVV10, in cells with 2% less and more volume, with the shape and atoms relaxed", "program": "The DFT code, with our own scripts for the modes and their slopes", "known_error": "In our tests on 14 insulators without moments, half of 62 measured slopes, all under 10 cm⁻¹ per GPa, were met within 0.4, and nine in ten within 1.1."}, "notes": ["A Grüneisen parameter is −d ln ν/d ln V, and a slope is that times the frequency over the bulk modulus, both at zero pressure and 0 K.", "A line whose frequency is imaginary or zero is given no shift.", "In our tests, two codes' Grüneisen parameters differed by up to 0.15 for lines above 170 cm⁻¹, and mostly by up to 0.4 for those from 90 to 150, and none under 90 was compared. For a line near 90 cm⁻¹ that pressure softens fast, they were −5.9 and −4.4.", "Polar modes are taken at their transverse frequencies.", "A negative frequency is an imaginary one.", "Wavevectors q are in the reciprocal axes of the conventional cell.", "The remaining notes are on the crystal's structure and ground state.", "A real form can lie above another if it is made at high pressure or temperature. DFT can also misrank two forms, as r²SCAN puts rutile above anatase, and hcp Co above bcc.", "The gap in r²SCAN+rVV10 is typically 20 to 30% too narrow, by our tests."], "caution": "Some of these results are doubtful; see the notes after them.", "values": {"highest_mode_slope_cm-1_per_GPa": null, "highest_mode_gruneisen_parameter": null, "least_gruneisen_parameter_of_modes_from_50_cm-1": null, "modes": [{"frequency_cm-1": -139, "symmetry": "B1", "allowed_in": "Raman and infrared", "gruneisen_parameter": null, "slope_cm-1_per_GPa": null, "kinetic_energy_and_motion": "Mo 57%, O 39%"}, {"frequency_cm-1": 91, "symmetry": "A1", "allowed_in": "Raman and infrared", "gruneisen_parameter": null, "slope_cm-1_per_GPa": null, "kinetic_energy_and_motion": "Mo 39%, O 36%, V 24%"}, {"frequency_cm-1": 114, "symmetry": "B1", "allowed_in": "Raman and infrared", "gruneisen_parameter": null, "slope_cm-1_per_GPa": null, "kinetic_energy_and_motion": "O 65%, V 29%"}, {"frequency_cm-1": 131, "symmetry": "B2", "allowed_in": "Raman and infrared", "gruneisen_parameter": null, "slope_cm-1_per_GPa": null, "kinetic_energy_and_motion": "O 65%, V 23%"}, {"frequency_cm-1": 138, "symmetry": "B2", "allowed_in": "Raman and infrared", "gruneisen_parameter": null, "slope_cm-1_per_GPa": null, "kinetic_energy_and_motion": "O 55%, V 33%"}, {"frequency_cm-1": 149, "symmetry": "A2", "allowed_in": "Raman", "gruneisen_parameter": null, "slope_cm-1_per_GPa": null, "kinetic_energy_and_motion": "V 82%, O 18%"}, {"frequency_cm-1": 212, "symmetry": "A1", "allowed_in": "Raman and infrared", "gruneisen_parameter": null, "slope_cm-1_per_GPa": null, "kinetic_energy_and_motion": "O 83%, V 16%"}, {"frequency_cm-1": 213, "symmetry": "B2", "allowed_in": "Raman and infrared", "gruneisen_parameter": null, "slope_cm-1_per_GPa": null, "kinetic_energy_and_motion": "O 71%, V 24%"}, {"frequency_cm-1": 268, "symmetry": "B1", "allowed_in": "Raman and infrared", "gruneisen_parameter": null, "slope_cm-1_per_GPa": null, "kinetic_energy_and_motion": "O 82%"}, {"frequency_cm-1": 269, "symmetry": "B1", "allowed_in": "Raman and infrared", "gruneisen_parameter": null, "slope_cm-1_per_GPa": null, "kinetic_energy_and_motion": "O 77%, V 19%"}, {"frequency_cm-1": 272, "symmetry": "A2", "allowed_in": "Raman", "gruneisen_parameter": null, "slope_cm-1_per_GPa": null, "kinetic_energy_and_motion": "O 90%"}, {"frequency_cm-1": 277, "symmetry": "B2", "allowed_in": "Raman and infrared", "gruneisen_parameter": null, "slope_cm-1_per_GPa": null, "kinetic_energy_and_motion": "O 87%"}, {"frequency_cm-1": 298, "symmetry": "A2", "allowed_in": "Raman", "gruneisen_parameter": null, "slope_cm-1_per_GPa": null, "kinetic_energy_and_motion": "O 93%"}, {"frequency_cm-1": 325, "symmetry": "A1", "allowed_in": "Raman and infrared", "gruneisen_parameter": null, "slope_cm-1_per_GPa": null, "kinetic_energy_and_motion": "O 94%"}, {"frequency_cm-1": 331, "symmetry": "B2", "allowed_in": "Raman and infrared", "gruneisen_parameter": null, "slope_cm-1_per_GPa": null, "kinetic_energy_and_motion": "O 96%"}, {"frequency_cm-1": 345, "symmetry": "B2", "allowed_in": "Raman and infrared", "gruneisen_parameter": null, "slope_cm-1_per_GPa": null, "kinetic_energy_and_motion": "O 88%"}, {"frequency_cm-1": 374, "symmetry": "A1", "allowed_in": "Raman and infrared", "gruneisen_parameter": null, "slope_cm-1_per_GPa": null, "kinetic_energy_and_motion": "O 83%"}, {"frequency_cm-1": 384, "symmetry": "B2", "allowed_in": "Raman and infrared", "gruneisen_parameter": null, "slope_cm-1_per_GPa": null, "kinetic_energy_and_motion": "O 84%"}, {"frequency_cm-1": 417, "symmetry": "B1", "allowed_in": "Raman and infrared", "gruneisen_parameter": null, "slope_cm-1_per_GPa": null, "kinetic_energy_and_motion": "O 97%; stretches V–O"}, {"frequency_cm-1": 419, "symmetry": "A1", "allowed_in": "Raman and infrared", "gruneisen_parameter": null, "slope_cm-1_per_GPa": null, "kinetic_energy_and_motion": "O 63%, V 34%"}, {"frequency_cm-1": 429, "symmetry": "A1", "allowed_in": "Raman and infrared", "gruneisen_parameter": null, "slope_cm-1_per_GPa": null, "kinetic_energy_and_motion": "O 52%, V 47%"}, {"frequency_cm-1": 495, "symmetry": "A1", "allowed_in": "Raman and infrared", "gruneisen_parameter": null, "slope_cm-1_per_GPa": null, "kinetic_energy_and_motion": "O 91%"}, {"frequency_cm-1": 531, "symmetry": "B2", "allowed_in": "Raman and infrared", "gruneisen_parameter": null, "slope_cm-1_per_GPa": null, "kinetic_energy_and_motion": "O 41%, V 38%, Mo 21%"}, {"frequency_cm-1": 569, "symmetry": "B1", "allowed_in": "Raman and infrared", "gruneisen_parameter": null, "slope_cm-1_per_GPa": null, "kinetic_energy_and_motion": "O 100%"}, {"frequency_cm-1": 654, "symmetry": "A2", "allowed_in": "Raman", "gruneisen_parameter": null, "slope_cm-1_per_GPa": null, "kinetic_energy_and_motion": "O 100%; stretches V–O"}, {"frequency_cm-1": 713, "symmetry": "B2", "allowed_in": "Raman and infrared", "gruneisen_parameter": null, "slope_cm-1_per_GPa": null, "kinetic_energy_and_motion": "O 95%; stretches V–O"}, {"frequency_cm-1": 910, "symmetry": "A1", "allowed_in": "Raman and infrared", "gruneisen_parameter": null, "slope_cm-1_per_GPa": null, "kinetic_energy_and_motion": "O 88%"}, {"frequency_cm-1": 960, "symmetry": "A1", "allowed_in": "Raman and infrared", "gruneisen_parameter": null, "slope_cm-1_per_GPa": null, "kinetic_energy_and_motion": "O 89%; stretches V–O"}, {"frequency_cm-1": 978, "symmetry": "B2", "allowed_in": "Raman and infrared", "gruneisen_parameter": null, "slope_cm-1_per_GPa": null, "kinetic_energy_and_motion": "O 79%, V 21%; stretches V–O"}, {"frequency_cm-1": 991, "symmetry": "A1", "allowed_in": "Raman and infrared", "gruneisen_parameter": null, "slope_cm-1_per_GPa": null, "kinetic_energy_and_motion": "O 80%, V 20%; stretches V–O"}], "bulk_modulus_GPa": 74, "percent_change_of_axes_for_1_percent_of_volume": {"a": 0.06, "b": 0.05, "c": 0.89}}, "structure": {"cell": {"a": 3.641, "b": 19.144, "c": 4.062}, "sites": [["V", "4e", 0, 0.1878, 0], ["Mo", "2a", 0, 0, 0.0238], ["O", "2a", 0, 0, 0.6062], ["O", "2b", 0, 0.5, 0.1215], ["O", "4e", 0, 0.0978, 0.0993], ["O", "4e", 0, 0.1869, 0.6101], ["O", "4e", 0, 0.291, 0.0839]], "relaxed_in": "r²SCAN+rVV10", "starting_structure": "a calculated one from the Materials Project"}, "ground_state": {"method": "r²SCAN+rVV10", "program": "dft", "energy_above_hull_meV_per_atom": 44, "magnetic_order": "none"}, "notes_on_the_results": {"notes": ["An imaginary frequency means that in r²SCAN+rVV10 the crystal would distort along that vibration. Moving the atoms along the vibration at 139i cm⁻¹ would lower the space group to Cm.", "No shift counts as a value, since the structure is unstable as calculated.", "Its harmonic spectrum, by frozen waves, has a mode of 144i cm⁻¹ at q = (0, 0, 1/2), so the crystal may distort at 0 K, and all of this is for the undistorted structure.", "The remaining notes are on the crystal's structure and ground state.", "Another structure of this formula, one from the Materials Project in space group Cm, lies 17 meV per atom below the crystal."]}, "run_times": {"this_property": ["r²SCAN+rVV10 relaxation in a fixed cell, 8 runs (11 atoms, 320 k-points): from 15 s (4 steps) to 23 s (7 steps) on 16 vCPUs (AMD EPYC), summing to 2.4 min.", "r²SCAN+rVV10 finite-difference Γ-point phonons with their ground state, 3 runs (11 atoms, 100 k-points): 55 to 73 s each on 16 vCPUs (AMD EPYC), summing to 3.1 min.", "Together these used 88 vCPU-minutes."]}}